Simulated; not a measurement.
{"subject": "Diffusion of one Mn adatom on Si(100)-(2×1), with one H on each dimer atom", "series": ["Adatoms on Si(100)-(2×1), with one H on each dimer atom, in which the adatom changes"], "substrate": "The cell has H₂₄Si₅₆ and one adatom, in 10.87 × 10.87 Å at 90°, and is 25.8 Å high. The slab was cut from the bulk crystal, with 7 atomic layers and an H-capped back. The lowest 2 layers and their H are held. Its lattice constants are r²SCAN+rVV10's. This is the flat monohydride, whereas a wafer that was last cleaned in HF is rougher and richer in H. The clean slab was relaxed in each semilocal method, also from one random shake, which found nothing lower by over 0.02 eV.", "method": {"r²SCAN+rVV10": "Plane-wave PAW in the DFT code, with a cutoff of 510 eV (the middle of a smooth one), 2 × 2 k-points shifted off Γ, Gaussian smearing of 0.01 eV extrapolated to zero, and a dipole correction. Spin is collinear, with a free moment. Each site and saddle is converged to 0.03 eV/Å on DFT's own forces, and each saddle's DFT curvature along its path is negative or nearly zero, unless a doubt says otherwise. Forces had an SCF tolerance of 1e-6 eV an atom, which is looser than the default. Each energy had the default, and the program's search for lower electronic states.", "rev-vdW-DF2": "Converged in the same way in the same cell, with a cutoff of 510 eV. r²SCAN+rVV10's points didn't give its barriers, so it had a search of its own, from those paths.", "PBEsol": "Converged in the same way in the same cell, with a cutoff of 510 eV. r²SCAN+rVV10's points didn't give its barriers, so it had a search of its own, from those paths.", "HSE06+D3(BJ)": "Single points on r²SCAN+rVV10's structures, at 510 eV, with the search for lower electronic states. D3 has its published weights, under which its coefficients can jump along a path, so the barriers are HSE06's without it. Only each route's highest saddle was repeated.", "search": "The learned potential PET-OMat-S v1.0.0, corrected to this case's 724 r²SCAN+rVV10 points, proposed the structures. From 15 unlike places it found 33 sites and traced 47 paths between sites. Exchange with the surface's atoms isn't covered. Every energy here is DFT's, but which sites a saddle joins, and the stability of each point in other directions, rest on that corrected potential. Two uncorrected potentials also relaxed starts on and between the surface's caps. DFT tried 3 proposals of theirs, which gave no site under the lowest until then. Its last rounds also let routes stop at minima beneath the surface that lie above the lowest site, and those then count among its sites.", "left_out": "The energies have no zero-point or thermal part, and no spin–orbit coupling. The cell is neutral, and the surface has no defects but those named."}, "known_errors": ["Against 87 measured barriers on flat faces, mostly of metals, r²SCAN+rVV10's median error is 26% (0.08 eV), more often too high than too low, which misses our mark of 20%. Between cases that share an adatom or a substrate and differ by over 0.1 eV, it has the right order in 169 of 186 pairs, with a mean error of 47% of the mean difference. The measurements have errors too, and those of different laboratories sometimes differ severalfold. Only 9 of them aren't on metals (Ge(001), Si(001), TiO2(110), graphene), and there the median error is 31% (0.09 eV), or 26% in PBEsol.", "Against 26 measured adsorption energies of metal atoms, nearly all on metals, r²SCAN+rVV10's median error is 26% (0.53 eV; always guessing the measured median gives 15%), and it binds too strongly in 21. That misses our mark of 10%.", "A harder search from other starts, begun on another potential, was made for 19 random cases of this sort (4 slower ones, on the less symmetric faces above all, had not ended, and may do worse). It changed 1 of 18 barriers by over 0.03 eV (+0.12 eV), and 3 more had a value in only one of the searches. Rearranged structures are only met by chance, and it met one over 0.1 eV below the usual search's lowest in 4 of those cases. In one its lowest site was 0.1 eV (3%) lower.", "Thicker or wider slabs of this sort weren't tried with an adatom."], "meanings": "An adsorption energy is from the clean slab and the free atom, and is negative where the atom binds. A barrier for hopping is the highest saddle on the lowest route that was found from the adatom's lowest site to a copy of it, less that site's energy. A structure counts as rearranged, and not as a site, if an atom of the slab has left its place, or if the adatom lies over 2 Å below where it would touch the slab from above (by covalent radii). Hydrogen isn't counted in that height, and at a site the hydrogens may have turned, and one may have left its atom, by up to 4.2 Å.", "doubts": ["Some of these results are doubtful; see the notes after them."], "energies_eV": {"adsorption energy": {"r²SCAN+rVV10": -1.445, "rev-vdW-DF2": -1.51, "PBEsol": -2.379, "HSE06+D3(BJ)": -0.938}, "adsorption energy in a structure with a surface bond to H opened": {"r²SCAN+rVV10": -1.373, "rev-vdW-DF2": -1.266, "PBEsol": -1.732}, "adsorption energy in the rearranged structure": {"r²SCAN+rVV10": -1.759}}, "not_found": ["The barrier for hopping in the easiest direction isn't given in PBEsol, as PBEsol's lowest route runs below the site from which it starts, by 0.21 eV on the corrected potential, so the atom may be trapped on the way. That route's top lies 0.65 eV above the site.", "The barrier for hopping in the easiest direction isn't given, as the searches disagree on the route. r²SCAN+rVV10's has its top at 0.71 eV, and at 0.79 in rev-vdW-DF2, whose own search found another at 0.28. Which of them is right wasn't settled."], "agreement_between_methods": ["The adsorption energy spans 1.441 eV among these 4 methods, or 92% of their mean size.", "The adsorption energy in a structure with a surface bond to H opened spans 0.466 eV among these 3 methods, or 32% of their mean size.", "They agree on the sign of each energy that more than one of them gives."], "sites_and_saddles_in_r²SCAN+rVV10": {"lowest site": {"nearest_neighbours_A": "2 H at 2.02, 2 Si at 2.60, 4 Si at 2.72, 2 Si at 2.75", "height_over_the_clean_slab's_outermost_atom_A": -2.04, "most_displaced_atom_of_the_slab": "Si, by 1.26 Å, with its neighbours 1 H at 1.55, 2 Si at 2.42, 1 Mn at 2.60 Å", "adatom's_Bader_charge_e": 0.92, "adatom's_Hirshfeld_moment_muB": 4.12, "cell's_moment_muB": 5.0, "highest_filled_and_lowest_empty_level_at_the_sampled_k_points_from_the_vacuum_eV": {"r²SCAN+rVV10": [-5.24, -4.16], "HSE06+D3(BJ)": [-5.49, -3.82]}, "atoms_around_the_adatom_A": "Mn 0.00 0.00 0.00; H 0.78 -0.78 1.70; H -0.78 0.78 1.70; Si 1.72 -1.72 0.90; Si -1.72 1.72 0.90; Si -0.01 2.67 -0.53; Si 2.67 -0.01 -0.53; Si -2.67 0.01 -0.53; Si 0.01 -2.67 -0.53; Si 1.33 1.33 -2.01; Si -1.33 -1.34 -2.00; Si 0.00 0.00 -3.38; Si -1.84 -3.56 0.63; Si 1.85 3.56 0.64; Si 3.56 1.84 0.64; Si -3.56 -1.85 0.64"}, "saddle of the hop, whose barrier isn't given": {"energy_over_the_lowest_site_eV": 0.707, "nearest_neighbours_A": "1 Si at 2.41, 1 Si at 2.52, 1 H at 2.57, 1 Si at 2.69, 1 Si at 2.80", "height_over_the_clean_slab's_outermost_atom_A": -0.86, "most_displaced_atom_of_the_slab": "H, by 1.69 Å, with its neighbours 1 Si at 1.50 Å", "adatom's_Bader_charge_e": 0.73, "adatom's_Hirshfeld_moment_muB": 4.35, "cell's_moment_muB": 5.0, "highest_filled_and_lowest_empty_level_at_the_sampled_k_points_from_the_vacuum_eV": {"r²SCAN+rVV10": [-4.33, -3.51], "HSE06+D3(BJ)": [-4.49, -3.31]}, "adatom's_rough_share_of_the_motion_along_the_path": 0.1, "atoms_around_the_adatom_A": "Mn 0.00 0.00 0.00; Si -0.68 2.29 -0.31; Si 2.33 -0.80 -0.51; H 2.21 -0.86 0.98; Si 0.71 -1.91 -1.76; Si -1.97 0.90 -1.77; Si -1.15 -2.70 -0.53; Si -2.85 -0.94 -0.55; Si -0.61 -0.47 -3.15; H -0.81 -3.10 0.88; H -3.24 -0.60 0.86; H -1.71 3.18 0.32; Si 3.39 0.90 -1.69; Si 0.72 3.54 -1.72"}, "other site 1": {"energy_over_the_lowest_site_eV": 0.05, "nearest_neighbours_A": "2 Si at 2.45", "height_over_the_clean_slab's_outermost_atom_A": 0.1, "most_displaced_atom_of_the_slab": "H, by 1.85 Å, with its neighbours 1 Si at 1.50 Å", "adatom's_Bader_charge_e": 0.66, "adatom's_Hirshfeld_moment_muB": 4.84, "cell's_moment_muB": 5.0, "highest_filled_and_lowest_empty_level_at_the_sampled_k_points_from_the_vacuum_eV": {"r²SCAN+rVV10": [-4.71, -3.12]}, "atoms_around_the_adatom_A": "Mn 0.00 0.00 0.00; Si 1.45 -1.46 -1.32; Si -1.46 1.45 -1.32; H -2.45 2.44 -0.78; H 2.44 -2.45 -0.78; Si 2.67 0.01 -2.70; Si 0.01 2.67 -2.70; Si -0.02 -2.68 -2.70; Si -2.68 -0.02 -2.70; H 1.49 3.92 -0.10; H 3.92 1.49 -0.10"}, "other site 2, beneath the surface": {"energy_over_the_lowest_site_eV": 0.062, "place": "beneath the surface", "nearest_neighbours_A": "2 Si at 2.35, 2 Si at 2.36, 1 Si at 2.39, 1 Si at 2.52", "height_over_the_clean_slab's_outermost_atom_A": -3.08, "most_displaced_atom_of_the_slab": "H, by 0.15 Å", "adatom's_Bader_charge_e": 0.3, "adatom's_Hirshfeld_moment_muB": 2.73, "cell's_moment_muB": 3.0, "highest_filled_and_lowest_empty_level_at_the_sampled_k_points_from_the_vacuum_eV": {"r²SCAN+rVV10": [-4.22, -3.67]}, "atoms_around_the_adatom_A": "Mn 0.00 0.00 0.00; Si -2.10 -0.71 -0.76; Si 0.71 2.11 -0.76; Si -0.57 -2.23 0.53; Si 2.23 0.57 0.53; Si -0.63 0.63 -2.22; Si 1.26 -1.26 1.79; H 0.93 -0.92 3.20; Si -3.48 0.72 0.50; Si -0.73 3.48 0.50; Si 0.72 -3.45 -1.01; Si 3.45 -0.72 -1.01; Si 2.07 -2.07 -2.32; Si 0.71 -0.71 -3.63; Si -2.51 2.51 1.70"}, "other site 3": {"energy_over_the_lowest_site_eV": 0.312, "nearest_neighbours_A": "2 Si at 2.31, 2 Si at 2.35, 2 Si at 2.60, 1 Si at 2.61", "height_over_the_clean_slab's_outermost_atom_A": -1.42, "most_displaced_atom_of_the_slab": "H, by 1.02 Å, with its neighbours 1 Si at 1.50 Å", "adatom's_Bader_charge_e": 0.3, "adatom's_Hirshfeld_moment_muB": 2.78, "cell's_moment_muB": 3.0, "highest_filled_and_lowest_empty_level_at_the_sampled_k_points_from_the_vacuum_eV": {"r²SCAN+rVV10": [-4.39, -3.64]}, "atoms_around_the_adatom_A": "Mn 0.00 0.00 0.00; Si 0.06 -2.30 0.14; Si -2.30 0.06 0.14; Si 1.66 -1.14 -1.22; Si -1.14 1.66 -1.22; Si 0.76 2.49 0.09; Si 2.49 0.76 0.09; Si 0.21 0.21 -2.60; H 0.46 2.93 1.48; H 2.93 0.46 1.48; H 0.80 -3.07 1.20; H -3.07 0.80 1.20; Si -3.78 -1.18 -1.17; Si -1.18 -3.78 -1.17"}, "rearranged structure": {"energy_over_the_lowest_site_eV": -0.314, "place": "beneath the surface", "nearest_neighbours_A": "2 Si at 2.40, 1 Si at 2.41, 1 Si at 2.47, 1 Si at 2.61, 1 Si at 2.63, 1 Si at 2.69, 1 Si at 2.76, 1 Si at 2.84, 1 Si at 2.85", "height_over_the_clean_slab's_outermost_atom_A": -5.3, "most_displaced_atom_of_the_slab": "Si, by 0.16 Å", "adatom's_Bader_charge_e": 0.44, "adatom's_Hirshfeld_moment_muB": 2.73, "cell's_moment_muB": 3.0, "highest_filled_and_lowest_empty_level_at_the_sampled_k_points_from_the_vacuum_eV": {"r²SCAN+rVV10": [-4.21, -3.73]}, "atoms_around_the_adatom_A": "Mn 0.00 0.00 0.00; Si -1.28 -1.45 -1.42; Si 1.45 1.30 -1.41; Si 1.48 -1.47 1.20; Si -1.34 1.36 1.57; Si -2.60 -0.04 0.08; Si 0.05 2.63 0.08; Si 0.13 -0.12 2.69; Si 0.09 -0.08 -2.75; Si 0.09 -2.83 -0.12; Si 2.84 -0.08 -0.11"}, "structure with a surface bond to H opened": {"found": "Apart from the search, by a relaxation that began with the atom inside such a bond. Here one Si–H bond has gone from 1.49 to 3.90 Å, with that H 1.65 Å from the adatom. Any other method relaxed this structure.", "nearest_neighbours_A": "1 H at 1.65, 1 H at 2.07, 1 Si at 2.48, 1 Si at 2.70, 1 Si at 2.83", "height_over_the_clean_slab's_outermost_atom_A": -0.13, "most_displaced_atom_of_the_slab": "H, by 3.18 Å, with its neighbours 1 Mn at 1.65 Å", "adatom's_Hirshfeld_moment_muB": 4.58, "atoms_around_the_adatom_A": "Mn 0.00 0.00 0.00; H -0.86 1.32 0.50; H 1.94 0.72 0.07; Si -0.30 -2.20 -1.12; Si 0.61 -0.51 -2.58; Si 2.43 0.45 -1.37; H -3.67 1.13 0.16; Si -0.80 1.02 -3.74; H -0.92 3.91 0.16; Si -2.21 2.44 -2.44"}}, "in_the_other_searches": {"rev-vdW-DF2": {"lowest site": {"nearest_neighbours_A": "2 Si at 2.30, 2 Si at 2.33, 1 Si at 2.57, 2 Si at 2.58", "size_of_the_adatom's_moment_muB": 2.46}, "saddle of the easiest hop": {"nearest_neighbours_A": "2 Si at 2.42", "size_of_the_adatom's_moment_muB": 4.39}}, "PBEsol": {"lowest site": {"nearest_neighbours_A": "1 Si at 2.13, 1 Si at 2.27, 1 Si at 2.31, 2 Si at 2.33, 2 Si at 2.45", "size_of_the_adatom's_moment_muB": 1.9}, "saddle of the easiest hop": {"nearest_neighbours_A": "1 Si at 2.18, 1 Si at 2.19, 1 Si at 2.22, 1 H at 2.29, 1 Si at 2.35, 1 Si at 2.39, 1 Si at 2.42, 1 Si at 2.46", "size_of_the_adatom's_moment_muB": 0.45}}}, "clean_surface": {"band_edges_on_a_Γ_centred_2x2_mesh_from_the_vacuum_eV": {"r²SCAN+rVV10": [-5.19, -3.77], "HSE06+D3(BJ)": [-5.43, -3.59]}, "the_same_at_the_k_points_of_the_adatom's_runs,_which_can_miss_the_edges": {"r²SCAN+rVV10": [-5.24, -3.56], "HSE06+D3(BJ)": [-5.49, -3.37]}}, "free_atom": {"moment_muB": {"r²SCAN+rVV10": 5.0, "rev-vdW-DF2": 5.0, "PBEsol": 5.0, "HSE06+D3(BJ)": 5.0}}, "notes_on_the_results": {"doubts": ["The search's lowest site opens no bond of the surface's caps. A separate start, with the atom inside one of the surface's bonds to H, ended with one Si–H bond open, 0.07 eV higher in r²SCAN+rVV10. That is only a local minimum, and other such structures, which can be far lower, weren't sought.", "The search in r²SCAN+rVV10, rev-vdW-DF2 and PBEsol ended with a site or path that DFT hadn't converged and that might change a barrier.", "The search in PBEsol stopped at its limit of paths or time, with rival routes untraced, so a barrier may be too high.", "In PBEsol the routes are those of an earlier round of the search. The last round's corrected potential lost one of them, or put its site or top at a point that DFT hadn't converged, within 0.1 eV.", "The search met a structure in which the atom has gone beneath the surface, or displaced or reacted with its atoms, and which is 0.31 eV lower in r²SCAN+rVV10, 0.53 eV lower in rev-vdW-DF2 and 0.62 eV lower in PBEsol. So any barriers are those of a metastable adatom, and the barrier to that structure, which wasn't calculated, may be lower.", "In r²SCAN+rVV10, rev-vdW-DF2 and PBEsol a path between sites that is lower than the hop leads down into a rearranged structure, on the corrected potential. It wasn't counted as a hop, so the atom may well sink or react before it hops, and no rates are given.", "At the lowest site the atom lies within the top layers, with six or more of their atoms around it, so it is no ordinary adatom.", "For the lowest site, the program warned in HSE06+D3(BJ) that D3's coefficients switch near this geometry, which affects the adsorption energy.", "In rev-vdW-DF2 and PBEsol the spin differs between a site and its saddle. The barrier assumes that it changes freely, and a crossing of the two states elsewhere on the path could lie higher.", "The methods give the adatom unlike spins at its lowest site, with 4.1 μB in r²SCAN+rVV10, 2.5 μB in rev-vdW-DF2, 1.9 μB in PBEsol and 4.3 μB in HSE06+D3(BJ)."]}, "run_times": ["r²SCAN+rVV10 relaxation of a clean slab (80 atoms): 49 s on 16 vCPUs (AMD EPYC).", "search for sites and paths on the learned potential PET-OMat-S v1.0.0 (81 atoms): 199 s on 8 vCPUs (AMD EPYC).", "r²SCAN+rVV10 single points that steer the search in the DFT code, 111 runs (81 atoms): 43 to 375 s each on 16 vCPUs (AMD EPYC, AMD EPYC 9755, Intel Xeon, Intel Xeon 6975P-C, Intel Xeon Platinum 8488C).", "search for sites and paths on the learned potential PET-OMat-S v1.0.0, corrected to the DFT points so far (81 atoms): 3,407 s on 8 vCPUs (AMD EPYC).", "search for sites and paths on the learned potential PET-OMat-S v1.0.0, corrected to the DFT points so far, 39 runs (81 atoms): 1,104 to 9,853 s each on 16 vCPUs (AMD EPYC, Intel Xeon).", "r²SCAN+rVV10 points that settle a minimum, and its search for lower states, in the DFT code, 14 runs (81 atoms): 156 to 1,088 s each on 16 vCPUs (AMD EPYC, AMD EPYC 9755, Intel Xeon, Intel Xeon 6975P-C).", "r²SCAN+rVV10 points that settle a saddle, and its search for lower states, in the DFT code, 50 runs (81 atoms): 124 to 2,903 s each on 16 vCPUs (AMD EPYC, AMD EPYC 9755, Intel Xeon, Intel Xeon 6975P-C).", "search for sites between the caps, on the learned potential PET-OMat-S v1.0.0 (81 atoms): 83 s on 16 vCPUs (Intel Xeon).", "search for sites between the caps, on the learned potential PET-MAD-S v1.6.0 (81 atoms): 78 s on 16 vCPUs (AMD EPYC).", "r²SCAN+rVV10 points that settle a saddle, and its search for lower states, in the DFT code, 8 runs (81 atoms): 33 to 119 s each on one H100.", "r²SCAN+rVV10 single points that steer the search in the DFT code, 13 runs (81 atoms): 14 to 21 s each on one H100.", "r²SCAN+rVV10 single point of a clean slab, with the search for lower states, in the DFT code (80 atoms): 44 s on 16 vCPUs (AMD EPYC).", "r²SCAN+rVV10 states of a free atom in the DFT code (1 atoms): 39 s on 8 vCPUs (AMD EPYC).", "r²SCAN+rVV10 single point of a clean slab, for its band edges, in the DFT code (80 atoms): 6 s on one H200.", "r²SCAN+rVV10 points that settle a minimum, and its search for lower states, in the DFT code, 3 runs (81 atoms): 33 to 41 s each on one H100.", "rev-vdW-DF2 relaxation of a clean slab, 2 runs (80 atoms): 25 to 51 s each on 16 vCPUs (AMD EPYC).", "rev-vdW-DF2 points that settle a minimum, and its search for lower states, in the DFT code, 9 runs (81 atoms): 30 to 58 s each on one H100.", "PBEsol relaxation of a clean slab, 2 runs (80 atoms): 16 to 35 s each on 16 vCPUs (AMD EPYC).", "PBEsol points that settle a minimum, and its search for lower states, in the DFT code, 10 runs (81 atoms): 25 to 75 s each on one H100.", "rev-vdW-DF2 single point of a clean slab, with the search for lower states, in the DFT code (80 atoms): 38 s on 16 vCPUs (AMD EPYC).", "rev-vdW-DF2 states of a free atom in the DFT code (1 atoms): 78 s on 8 vCPUs (Intel Xeon).", "rev-vdW-DF2 points that settle a saddle, and its search for lower states, in the DFT code, 27 runs (81 atoms): 25 to 116 s each on one H100.", "rev-vdW-DF2 single points that steer the search in the DFT code, 85 runs (81 atoms): 12 to 31 s each on one H100.", "PBEsol single point of a clean slab, with the search for lower states, in the DFT code (80 atoms): 31 s on 16 vCPUs (AMD EPYC).", "PBEsol states of a free atom in the DFT code (1 atoms): 24 s on 8 vCPUs (Intel Xeon).", "PBEsol points that settle a saddle, and its search for lower states, in the DFT code, 24 runs (81 atoms): 27 to 98 s each on one H100.", "PBEsol single points that steer the search in the DFT code, 67 runs (81 atoms): 10 to 29 s each on one H100.", "HSE06+D3(BJ) single point of a clean slab, with the search for lower states, in the DFT code (80 atoms): 23 s on one H200.", "HSE06+D3(BJ) states of a free atom in the DFT code (1 atoms): 58 s on 8 vCPUs (Intel Xeon).", "HSE06+D3(BJ) single point of a clean slab, for its band edges, in the DFT code (80 atoms): 9 s on one H200.", "HSE06+D3(BJ) single points, with the search for lower states, in the DFT code (81 atoms): 67 s on one H100."]}